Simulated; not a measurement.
{"property": "binding of a point defect to a dislocation", "host": "Ge", "host_structure": "diamond-cubic", "dislocation": "90° Shockley partial", "burgers_vector": "1/6⟨112⟩, 2.32 Å long", "line": "⟨110⟩", "glide_plane": "{111}", "form": "glide set, with the double-period reconstruction", "defect": "interstitial Fe", "series": ["Interstitials at the 90° Shockley partial (double period) in Ge, by defect", "Interstitial Fe at the dislocations of Ge, by dislocation", "Interstitial Fe at the 90° Shockley partial (double period) in diamond-cubic elements, by host"], "definition": "The defect's energy in the perfect crystal less that at its best place found at the core, each over the same cell without it, so that a positive value means attraction. The defect is defined by the atoms added and removed, and may take any shape. The main value has the Fermi level at the middle of each method's own gap, and on each side the charge that HSE06 makes stable there, among those found. The cores' own bands keep their filling.", "cell": "A periodic cell of 576 atoms, 16.1 Å long along the line, has two straight dislocations of opposite sign, joined by a ribbon of intrinsic stacking fault. Each lies 20 Å from the nearest other, and the cell was strained to cancel its mean stress, except along the line. One dislocation takes the defect.", "method": "Plane-wave PAW DFT in our DFT code, at 0 K, with no vibrations or spin–orbit coupling. Every run has a cutoff of 330 eV (the middle of its fade, and below the program's default for many elements), with our DFT code's larger frozen core for Ge, and Gaussian smearing of 0.01 eV. r²SCAN relaxed the structures, at its own lattice. The values in HSE06 and a dielectric-dependent r²SCAN hybrid (5.6% exact exchange, which is 1/ε∞ in r²SCAN) are single points on those. Each supercell's energy follows our DFT code's search for lower electronic states, magnetic ones included. The reference is a perfect supercell of 576 atoms with the same length along the line. Forces are under 0.02 eV/Å, at the k-point (¼, ¼, ¼). Charged cells have Kumagai and Oba's correction, with r²SCAN's static permittivity (a mean of 17.7), and the two cells are aligned by the potential at the atoms farthest from the cores. A charge counts only where our own test finds its carriers bound to the defect, and not spread through the cell or along a core. A carrier that only a hybrid's own relaxation would trap is missed.", "search": "At the core the learned potential PET-OMat made 96 relaxations, from unlike hollows and other places and from random leaps. At each charge of the main search another learned potential relaxed 76 starts. In 160 more in all, the interstitial had changed places with a near atom. DFT relaxed 25 structures: the lowest of those, and at other charges its own lowest, and some for their likeness to the crystal's best. The perfect crystal was searched likewise, with 7 in DFT.", "known_errors": "This kind of calculation missed its small check against measurements. In Si, r²SCAN binds neutral O 44% and neutral B 90% more strongly than measured, and neutral Au 53% more weakly, though measurements average over sites. A weaker check of sites, mostly against images of nitride alloys, passed with 9 of 10: in eight cases in GaN, AlN and diamond (four from one experiment) r²SCAN puts the solute on the observed side of the core, as its size alone would, and in GaN it picks the dislocation that gathers more Al, but not the one that gathers more Mg. Binding energies in other hosts, and the charge levels, are unchecked. In 15 repeats, a cell with 1.8 times the atoms changed r²SCAN's binding by 0.025 eV (3%) on average, and by up to 0.08 eV (20%) for a charged dopant in GaAs. In 5, a longer line changed it by 0.016 eV (1%) on average. In 29 random cases, two searches from different seeds, one twice as wide and neither with exchanges of atoms, gave main values within 0.05 eV in 25. For a vacancy and an interstitial in SiC they differed by 0.6 and 0.7 eV (19 and 66%). In 6 cases the energy at some charge differed by over 0.1 eV, so the other charges and the levels are less sure. On 67 bindings in 14 semiconductors, r²SCAN in VASP differed by 0.024 eV (2%) on average, and at most by 0.18 eV (43%), for Cu in InP. That leaves out five in which VASP ended in another spin state, and those in which it gave no value. In 58 tests of r²SCAN, PBEsol and RPBE on small cells, these settings gave forces within 0.5% of those at 600 eV with the default cores.", "doubts": ["Some of these results are doubtful; see the notes after them."], "charge": {"at_the_core": 1, "in_the_perfect_crystal": 1}, "binding_energy_eV": {"r²SCAN": 0.48, "HSE06": 0.28, "dielectric-dependent r²SCAN hybrid": 0.44}, "agreement": "All find attraction. They span 0.20 eV, or 50% of their mean size.", "by_charge": {"+2": {"r²SCAN at the core": "leaves holes in a band", "r²SCAN in the perfect crystal": "leaves holes in a band"}, "+1": {"r²SCAN at the core": "6 Ge at 2.34–2.87 Å, 3.0 μB", "r²SCAN in the perfect crystal": "10 Ge at 2.51–2.95 Å, 3.0 μB", "binding_eV": {"r²SCAN": 0.48, "HSE06": 0.28}}, "0": {"r²SCAN at the core": "6 Ge at 2.34–2.86 Å, 2.0 μB", "r²SCAN in the perfect crystal": "10 Ge at 2.48–2.87 Å, 2.0 μB", "binding_eV": {"r²SCAN": 0.81, "HSE06": 0.75}}, "−1": {"r²SCAN at the core": "5 Ge at 2.20–2.48 Å, 3.0 μB", "r²SCAN in the perfect crystal": "not calculated"}, "−2": {"r²SCAN at the core": "leaves electrons in a band", "r²SCAN in the perfect crystal": "leaves electrons in a band"}}, "charge_levels": {"about": "Transitions between the charges that count, in eV above the perfect crystal's valence edge, so with no shallow, hydrogen-like ones. HSE06 has only the charges that r²SCAN makes stable in or near its gap, at the core or in the crystal. The core's are given only within the window in which the clean core stays neutral, as judged by the clean array's bands and by opening a bond to trap two carriers.", "r²SCAN": {"crystal's_gap": 0.34, "in_the_perfect_crystal": {"+1/0": 0.33}, "window": [0.02, 0.24], "at_the_core": "none found", "binding_eV_with_the_Fermi_level_at_the_window's_ends": [0.5, 0.72]}, "HSE06": {"crystal's_gap": 0.77, "in_the_perfect_crystal": "none found", "window": [0.04, 0.61], "at_the_core": {"+1/0": 0.45, "0/−1": 0.48}, "binding_eV_with_the_Fermi_level_at_the_window's_ends": [0.28, 0.56]}}, "by_place": {"about": "r²SCAN's binding at each unlike place that it relaxed, with the charge 0 there and in the perfect crystal. It leaves out 2 where the defect didn't hold that charge or the other dislocation changed, which may be lower.", "columns": ["x from the core's middle (Å)", "y", "the clean site's volume (% over the crystal's)", "nearest atoms", "binding (eV)"], "rows": [[-0.2, 1.6, 4.2, "6 Ge at 2.34–2.86 Å", 0.81], [1.1, -1.7, -0.2, "7 Ge at 2.25–2.81 Å", 0.73], [1.2, 0.6, 1.9, "5 Ge at 2.20–2.49 Å", 0.6], [-0.9, 0.5, 2.3, "5 Ge at 2.19–2.49 Å", 0.54], [1.2, 2.1, 5.4, "7 Ge at 2.42–2.83 Å", 0.46], [1.0, -1.6, -1.1, "8 Ge at 2.35–2.90 Å", 0.46], [-2.2, 4.4, 4.7, "10 Ge at 2.47–2.99 Å", 0.14]]}, "structures_in_r²SCAN": {"about": "Of the main states. Atoms are given in Å from the guest, with z along the line, and at the core y normal to {111}. The crystal's nearest neighbours are 2.46 Å apart. An interstitial's clean site is the six nearest atoms of the clean cell. A Löwdin charge depends on its basis, and suits only a comparison of the two places.", "clean_core": {"period_ang": 8.03, "in_8.03_ang_of_line": {"rings_of_3_4_5_or_7_atoms": {"5": 4, "7": 8}, "atoms_without_their_four_usual_neighbours": {}}, "shortest_and_longest_bonds_ang": {"Ge–Ge": [2.4, 2.58]}, "least_and_greatest_bond_angle_deg": [94, 134]}, "at_the_core": {"ang_from_the_core's_middle": 1.8, "side": "the extra half-plane's (compressed)", "clean_site's_Voronoi_volume_percent_over_the_crystal's": 0.3, "electron's_potential_energy_at_the_clean_site_over_the_far_atoms'_eV": 0.07, "nearest_atoms": "6 Ge at 2.34–2.87 Å", "host_atoms_that_moved_over_0.3_bonds": 0, "Lowdin_charge_e": 0.8, "moment_added_to_the_cell_muB": 3.0, "guest's_Hirshfeld_moment_muB": 2.62, "charge_correction_eV": 0.04, "atoms": ["Fe 0.00 0.00 0.00", "Ge -0.52 0.86 -2.11", "Ge 2.11 0.91 -0.70", "Ge 0.22 -2.42 -0.48", "Ge -1.00 -1.53 1.69", "Ge -1.73 1.87 -0.10", "Ge -1.59 0.87 2.23", "Ge 2.50 -1.52 -0.53", "Ge -0.93 -1.55 -2.47", "Ge 3.09 1.86 1.37", "Ge 2.13 1.04 3.44", "Ge -4.01 1.03 -0.58", "Ge -3.23 -2.42 1.47", "Ge 0.20 -2.36 3.62", "Ge -0.14 1.89 3.90", "Ge -1.04 4.26 -0.43"]}, "in_the_perfect_crystal": {"nearest_atoms": "10 Ge at 2.51–2.95 Å", "host_atoms_that_moved_over_0.3_bonds": 0, "Lowdin_charge_e": 0.82, "moment_added_to_the_cell_muB": 3.0, "guest's_Hirshfeld_moment_muB": 2.67, "charge_correction_eV": 0.04, "atoms": ["Fe 0.00 0.00 0.00", "Ge 1.27 -0.78 -2.02", "Ge 0.09 2.52 0.02", "Ge 1.26 -0.79 2.04", "Ge -2.41 -0.84 0.02", "Ge -1.12 -1.61 -1.97", "Ge -2.28 1.65 0.02", "Ge -1.13 -1.61 2.01", "Ge 1.26 1.70 -2.03", "Ge 2.44 -1.64 0.01", "Ge 1.25 1.70 2.06"]}}, "notes_on_the_results": {"doubts": ["Our DFT code warned of gap_may_close in HSE06 and the dielectric-dependent r²SCAN hybrid."]}, "run_times": ["r²SCAN relaxation of the host alone in the dipole's cell, with a search for lower electronic states, in our DFT code (576 atoms): 376 s on 32 vCPUs (AMD EPYC).", "a search of a defect's sites and shapes, with the learned potential PET-OMat, 2 runs (576 atoms): 171 to 335 s each on 16 vCPUs (AMD EPYC, Intel Xeon).", "r²SCAN relaxation of the defect in the dipole's cell, with a search for lower electronic states, in our DFT code, 25 runs (577 atoms): 57 to 209 s each on one H100.", "relaxations with a learned potential, and not DFT, 14 runs (577 atoms): 6 to 23 s each on one shared H100.", "r²SCAN relaxation of the host after the guest has left, in the dipole's cell, with a search for lower electronic states, in our DFT code, 2 runs (576 atoms): 32 to 34 s each on one H100.", "HSE06 single point of the defect in the dipole's cell, with a search for lower electronic states, in our DFT code, 3 runs (577 atoms): 100 to 141 s each on one H100.", "HSE06 single point of the host alone in the dipole's cell, with a search for lower electronic states, in our DFT code (576 atoms): 48 s on one H200.", "r²SCAN relaxation of carriers that the clean core traps, in the dipole's cell, with a search for lower electronic states, in our DFT code, 2 runs (576 atoms): 417 to 443 s each on 32 vCPUs (AMD EPYC).", "dielectric-dependent r²SCAN hybrid single point of the defect in the dipole's cell, with a search for lower electronic states, in our DFT code (577 atoms): 99 s on one H100.", "dielectric-dependent r²SCAN hybrid single point of the host alone in the dipole's cell, with a search for lower electronic states, in our DFT code (576 atoms): 61 s on one H200.", "r²SCAN relaxation of the host alone in the perfect supercell, with a search for lower electronic states, in our DFT code (576 atoms): 359 s on 32 vCPUs (AMD EPYC).", "r²SCAN relaxation of the defect in the perfect supercell, with a search for lower electronic states, in our DFT code, 7 runs (577 atoms): 52 to 165 s each on one H100.", "HSE06 single point of the defect in the perfect supercell, with a search for lower electronic states, in our DFT code, 2 runs (577 atoms): 89 to 172 s each on one H100.", "HSE06 single point of the host alone in the perfect supercell, with a search for lower electronic states, in our DFT code (576 atoms): 46 s on one H200.", "dielectric-dependent r²SCAN hybrid single point of the defect in the perfect supercell, with a search for lower electronic states, in our DFT code (577 atoms): 167 s on one H100.", "dielectric-dependent r²SCAN hybrid single point of the host alone in the perfect supercell, with a search for lower electronic states, in our DFT code (576 atoms): 62 s on one H200."]}